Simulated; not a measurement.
{"formula": "Tb6IrI10", "space_group": "P-1", "property": "Mössbauer parameters", "of": {"nucleus": "193Ir"}, "method": {"name": "r²SCAN+rVV10", "program": "our DFT code", "known_error": "In our tests its isomer shifts missed 7 measured ones by 0.12 mm/s on average, of a range of 2.5, but none was in an alloy."}, "notes": ["The parameters are for atoms at rest. They are calculated with harder PAW data than usual. Velocities are for the γ ray of 73 keV. The splitting has the sign of eQVzz, for the ground level's tabulated quadrupole moment Q of +751 mb (Stone, IAEA, INDC(NDS)-0833, 2021).", "The hyperfine field rests on the calculated magnetic order, leaves out its orbital and dipolar parts, which can be as large, and isn't given as a value. It has hardly been tested at this nucleus, and may be several times off.", "The isomer shift is against Ir metal, from the density at the nucleus by a straight line that is fitted to the measured shifts of 7 sites. So few sites make the known error itself unsure, and five of them are complex ions, which we calculated in salts of our own choice. We have compared this nucleus's splitting with measurement in only one oxide, where they agreed. Any hyperfine field from the 4f moments of Tb is left out.", "Spin–orbit coupling is left out, which can move the gradients at and beside Ir and I. In our tests it moved some heavy elements' by next to nothing, and Bi's in Bi₂Se₃ by over half.", "The gradients are those of the magnetic state, whose order, uneven filling of the orbitals or slight distortion can give a site a gradient or an asymmetry that the structure's symmetry forbids.", "In our repeats, our DFT code's and VASP's largest splittings of this nucleus differed by over a quarter in 8 of 34 crystals.", "The remaining notes are on the crystal's structure and ground state.", "Tb is calculated as trivalent, with its 4f electrons held in the core, so their moment and levels are left out. Its PAW file is pslibrary's, regenerated with an added f projector that was set by agreement with VASP.", "The ground state's values with spin–orbit coupling are our DFT code's without it, plus the changes that VASP finds in r²SCAN, since our DFT code can't add it with our PAW files that hold 4f electrons in the core.", "r²SCAN+rVV10 can choose the wrong magnetic order, or give one to a crystal that really has none."], "caution": "The crystal's structure or ground state is in some doubt; see the notes after the results.", "structure": {"cell": {"a": 7.619, "b": 9.602, "c": 9.537, "alpha": 107.6, "beta": 97.08, "gamma": 105.2}, "sites": [["Tb", "2i", 0.027, 0.7073, 0.9119], ["Tb", "2i", 0.1132, 0.0396, 0.7608], ["Tb", "2i", 0.3585, 0.1303, 0.1708], ["Ir", "1a", 0, 0, 0], ["I", "2i", 0.0894, 0.3721, 0.8139], ["I", "2i", 0.2075, 0.7329, 0.6412], ["I", "2i", 0.268, 0.0893, 0.4664], ["I", "2i", 0.366, 0.4635, 0.2782], ["I", "2i", 0.4529, 0.8125, 0.0947]], "relaxed_in": "r²SCAN+rVV10", "starting_structure": "a calculated one from the Materials Project"}, "values": {"sites": {"Ir": {"isomer_shift_mm_per_s": 3.42, "contact_hyperfine_field_T": null}}}, "ground_state": {"method": "r²SCAN+rVV10", "program": "our DFT code", "energy_above_hull_meV_per_atom": 0, "magnetic_order_without_4f_moments": "ferromagnetic", "kind_of_order_is_decided_in_this_method": false}, "notes_on_the_results": {"notes": ["At Ir the calculation gives a contact hyperfine field of −31.5 T, counted as positive along the crystal's net spin moment.", "By Löwdin's projections, Ir's d orbitals hold 7.86 electrons, and dxy + dx²−y² − (dxz + dyz)/2 − dz² is +0.02, with z along the axis of Vzz. These counts move charge from anions to cations, so they compare only between sites with like neighbours, and to about 0.03 electron. A positive imbalance makes Vzz more positive, but uneven p orbitals, which aren't counted, often outweigh it.", "The remaining notes are on the crystal's structure and ground state.", "The magnetic order is undecided, since no order with opposed spins was tried.", "The ground state's band edges weren't searched for again with spin–orbit coupling, so its gap with that may be too wide.", "In r²SCAN+rVV10, a gap as narrow as this crystal's is often half the real one, or less."]}, "run_times": {"this_property": ["Our DFT code, r²SCAN+rVV10 single point with electric field gradients (17 atoms, 80 k-points, spin-polarised, 800 eV cutoff): 6.8 min on 16 vCPUs (AMD EPYC).", "Our DFT code, r²SCAN+rVV10 single point (17 atoms, 80 k-points, spin-polarised): 2.2 min on 16 vCPUs (AMD EPYC).", "Together these used 2.4 vCPU-hours."]}}